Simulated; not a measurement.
{"property": "core-level binding energies and their shifts (XPS)", "surface": "Ru(0001), with a full layer of H in fcc hollows", "species": "CF2 (difluorocarbene), adsorbed whole. Its C is bonded to 2 Ru of the surface. Within the slab 2 Ru–H bonds opened.", "structure_from": "r²SCAN+rVV10 in our DFT code relaxed it, after a search with a learned potential. It's the lowest structure found in which the adsorbate stays whole, but the search also met a lower product of a reaction. In that functional it lies at -1.67 eV from the clean slab and the free adsorbate.", "series": ["Core levels after adsorption of CFx on Ru(0001), with a full layer of H in fcc hollows, changing the number of F", "Core levels after adsorption of CF2 on Ru(0001), changing how the surface is ended"], "slab": "The slab was cut from the bulk crystal, with 4 atomic layers. The lowest 2 are held at the bulk's places. Here its cell has 64 Ru, 16 H, C and 2 F in all, on 1.01 nm², which makes 0.99 of the added species per nm².", "definition": "A binding energy is the energy that takes one electron out of that atom's core shell, with the other electrons relaxed and the nuclei held, as in the main line of an X-ray photoelectron spectrum (XPS). It counts from the Fermi level. For a shift from a gas, the clean face's work function is added. A shift is this line less the other, so that a positive one is a higher binding energy. Its initial-state part is the change in the depth of the shell's Kohn–Sham level without a hole, and its final-state part is the rest, which is negative where the hole is better screened. Satellites, multiplets and vibrations are left out.", "method": "Plane-wave PAW DFT in VASP 6.6.1, in r²SCAN, RPBE and PBEsol, all on that one structure, with a cutoff of 450 eV, real-space projectors, Gaussian smearing of 0.15 eV, a shifted 3×3 mesh, and the Coulomb kernel cut off across the vacuum. The PAW files are Ru, H, C and F. Each energy is the difference of two self-consistent total energies, with and without the hole (ΔSCF). The hole is spherical and has no spin, and the rest of the core is frozen. The runs have no spin. The electron goes to the Fermi level. Our own classical correction, for a charge and its mirror image with the calculated dipole, takes out the repulsion of the hole's periodic images. Charges are Bader's, from critic2, and count the hole's own. They're only a rough guide to a shift, since a hole makes its atom's basin swell, and the border between two atoms of one element moves easily. So a species' gain of Bader electrons overstates what the hole draws from the slab, most of all where its atom is bonded to the surface. A bond here is a distance within about 0.4 Å of the sum of two covalent radii.", "scale": "The calculation gives only differences, so each functional is made to match one measured line of each element, which no shift depends on: C 1s at 290.84 eV in CH4 gas (as given by Wang and Chong, 2025); F 1s at 694.31 eV in HF gas (as given by Beach, 1985); Ru 3d5/2 at 280 eV from the Fermi level in ruthenium (as given by the X-Ray Data Booklet).", "known_errors": "Our lab check was on faces of metals, clean and with atoms or small molecules. r²SCAN missed 19 measured shifts of the substrate's own top atoms by 0.07 eV on average, or 20% of their mean size (RPBE by 0.06 eV and PBEsol by 0.06 eV), and by 0.1 at most, and had the right sign in 15 of the 15 of 0.2 eV or more. It missed 34 binding energies by 0.20 eV on average, or 0.05% (RPBE by 0.26 eV and PBEsol by 0.27 eV), and by 0.7 at most. In a change of those from one species or surface to another it missed by 0.29 eV, or 23% of the changes' mean size. That met our own marks. It had no case like this one, with such a species on this sort of substrate, so these values' errors may be larger. On the molecules by which we chose the PAW files, r²SCAN's shifts differed on average from those of all-electron PySCF, whose whole core relaxes, by 0.05 eV for C (1%; 10 molecules; 0.03 eV in the final-state part alone), 0.03 eV for F (3%; 8 molecules; 0.01 eV in the final-state part alone) and 0.34 eV for Ru (5%; 3 molecules; 0.07 eV in the final-state part alone). In tests on Al, Cu or Ru, a line moved by 0.02 eV on average and 0.07 at most with the holes twice as far apart, at the same coverage (6 holes, in PBEsol); by 0.01 eV on average and 0.02 at most with a finer k-mesh (6 holes, in PBEsol); by 0.04 eV on average and 0.14 at most with a cutoff of 600 eV and exact projectors (6 holes, in r²SCAN). At the top of a tall species the holes' distance moved one by 0.11 eV. No thicker slab of a metal was tested. No shift of a surface species from a free molecule was checked against measurements, and such a one also has the error of the face's vacuum level. The lines are for this coverage, and include the field of the species in the other cells. In three PBEsol tests outside metals, a quarter of the coverage moved a line by 0.14 to 0.37 eV, or 14 to 27% of the species' change to the vacuum level. A line also depends on its structure: bonds 0.02 Å shorter moved one molecule's Hf 4f by 0.22 eV.", "substrate": {"about": "Its own lines are of a hole in a supercell of 96 atoms of the bulk crystal, at the slab's calculated lattice. The scales' crystals have lattices of their own, so even a pure metal's line can differ a little from the one that sets its scale.", "binding_energy_eV": {"Ru 3d5/2": {"r²SCAN": 279.99, "RPBE": 280.0, "PBEsol": 279.99}}, "clean_face's_work_function_eV": {"r²SCAN": 5.0, "RPBE": 4.84, "PBEsol": 5.03}, "work_function_with_the_species_in_r²SCAN_eV": 5.2}, "lines": [{"line": "C 1s", "atom": "C1", "which_is": "C in CF2, bonded to 2 F, and to 2 Ru of the surface", "atoms_like_it_with_itself": 1, "bond_lengths_ang": {"F": [1.35, 1.37], "surface Ru": [2.05, 2.08]}, "height_over_the_clean_face's_outermost_heavy_atom_ang": 1.8, "binding_energy_eV": {"r²SCAN": 287.06, "RPBE": 287.05, "PBEsol": 287.25}, "shifts": [{"from": "free CF2's C bonded to 2 F", "eV": {"r²SCAN": -6.13, "RPBE": -5.99, "PBEsol": -5.84}, "initial-state_part_in_r²SCAN_eV": -0.37, "final-state_part_in_r²SCAN_eV": -5.76}], "in_r²SCAN": {"bader_charge_without_and_with_the_hole_e": [0.96, 0.3], "species'_gain_of_bader_electrons_with_the_hole": 1.06, "correction_for_the_hole's_images_already_included_eV": 0.0}}, {"line": "F 1s", "atom": "F2", "which_is": "F in CF2, bonded to C", "atoms_like_it_with_itself": 2, "bond_lengths_ang": {"C": [1.35]}, "height_over_the_clean_face's_outermost_heavy_atom_ang": 2.8, "binding_energy_eV": {"r²SCAN": 685.75, "RPBE": 685.75, "PBEsol": 685.84}, "shifts": [{"from": "free CF2's F bonded to C", "eV": {"r²SCAN": -4.73, "RPBE": -4.75, "PBEsol": -4.66}, "initial-state_part_in_r²SCAN_eV": -1.38, "final-state_part_in_r²SCAN_eV": -3.35}], "in_r²SCAN": {"bader_charge_without_and_with_the_hole_e": [-0.67, 0.02], "species'_gain_of_bader_electrons_with_the_hole": 0.62, "range_of_the_like_atoms'_initial-state_shifts_from_this_one_eV": [0.0, 0.14], "correction_for_the_hole's_images_already_included_eV": -0.05}}, {"line": "Ru 3d5/2", "atom": "Ru3", "which_is": "surface Ru bonded to 3 H and 9 Ru, and to C of the species", "atoms_like_it_with_itself": 1, "bond_lengths_ang": {"H": [1.58, 1.78, 1.79], "Ru": "2.64 to 2.93", "species C": [2.08]}, "height_over_the_clean_face's_outermost_heavy_atom_ang": 0.4, "binding_energy_eV": {"r²SCAN": 280.1, "RPBE": 280.09, "PBEsol": 280.03}, "shifts": [{"from": "the substrate's own line", "eV": {"r²SCAN": 0.11, "RPBE": 0.1, "PBEsol": 0.04}, "initial-state_part_in_r²SCAN_eV": -0.14, "final-state_part_in_r²SCAN_eV": 0.25}], "in_r²SCAN": {"bader_charge_without_and_with_the_hole_e": [0.24, -0.12], "correction_for_the_hole's_images_already_included_eV": 0.0}}, {"line": "Ru 3d5/2", "atom": "Ru4", "which_is": "surface Ru bonded to 2 H and 9 Ru", "atoms_like_it_with_itself": 1, "bond_lengths_ang": {"H": [1.93, 1.94], "Ru": "2.56 to 2.72"}, "height_over_the_clean_face's_outermost_heavy_atom_ang": 0.0, "binding_energy_eV": {"r²SCAN": 279.73, "RPBE": 279.75, "PBEsol": 279.75}, "shifts": [{"from": "the substrate's own line", "eV": {"r²SCAN": -0.26, "RPBE": -0.25, "PBEsol": -0.25}, "initial-state_part_in_r²SCAN_eV": -0.16, "final-state_part_in_r²SCAN_eV": -0.1}], "in_r²SCAN": {"bader_charge_without_and_with_the_hole_e": [0.19, -0.12], "correction_for_the_hole's_images_already_included_eV": 0.0}}, {"line": "Ru 3d5/2", "atom": "Ru5", "which_is": "surface Ru bonded to 2 H and 9 Ru, and to C of the species", "atoms_like_it_with_itself": 1, "bond_lengths_ang": {"H": [1.81, 1.83], "Ru": "2.64 to 2.78", "species C": [2.05]}, "height_over_the_clean_face's_outermost_heavy_atom_ang": 0.1, "binding_energy_eV": {"r²SCAN": 279.87, "RPBE": 279.88, "PBEsol": 279.85}, "shifts": [{"from": "the substrate's own line", "eV": {"r²SCAN": -0.12, "RPBE": -0.12, "PBEsol": -0.15}, "initial-state_part_in_r²SCAN_eV": -0.18, "final-state_part_in_r²SCAN_eV": 0.06}], "in_r²SCAN": {"bader_charge_without_and_with_the_hole_e": [0.22, -0.12], "correction_for_the_hole's_images_already_included_eV": 0.0}}], "agreement_of_the_functionals": {"shifts_whose_sign_they_agree_on": 4, "shifts_whose_sign_they_disagree_on": 0, "other_shifts_within_0.1_eV_of_zero_in_one_or_more": 1, "their_mean_span": "0.10 eV, or 4% of the shifts' mean size"}, "clean_face's_top_atoms'_binding_energies_in_r²SCAN_eV": ["Ru bonded to 3 H and 9 Ru, 0.0 Å deep: 279.77", "Ru bonded to 12 Ru, 2.1 Å deep: 280.10"], "structure": {"about": "In Å, with z along the outward normal. The atoms with lines are numbered, and the rest of the species and the slab's nearest atoms follow.", "cell_ang": [[10.788, 0.0, 0.0], [-5.394, 9.343, 0.0], [0.0, 0.0, 20.0]], "atoms": ["C1 0.00 0.00 0.00", "F2 -0.85 -0.35 0.99", "Ru3 0.52 -1.43 -1.42", "Ru4 1.88 0.89 -1.82", "Ru5 -0.78 0.85 -1.69", "F 1.03 0.60 0.68", "H 0.67 -1.95 0.06", "H -0.91 -2.27 -0.75", "H 1.96 -2.20 -0.71", "H -0.84 2.40 -0.74", "H -2.23 0.16 -0.83", "H 3.28 0.08 -0.77", "H 1.87 2.51 -0.77", "Ru 3.20 1.66 -3.87", "Ru 1.84 -0.68 -3.89", "Ru 0.50 1.65 -3.89", "Ru -0.83 -0.67 -3.89", "Ru 3.21 3.22 -1.78", "Ru 3.23 -1.45 -1.80", "Ru 0.51 3.22 -1.79", "Ru 4.58 0.88 -1.79", "Ru -2.19 1.67 -3.91", "Ru -2.18 3.22 -1.79", "Ru -2.23 -1.48 -1.81", "Ru 1.88 -3.81 -1.80", "Ru -0.85 -3.81 -1.80", "Ru -3.55 0.89 -1.80", "Ru 0.51 -3.00 -3.89", "H 0.52 -4.58 -0.76", "H 4.56 2.43 -0.75"]}, "run_times": ["the ground state of a slab in VASP, in PBEsol and then RPBE and then r²SCAN (83 atoms): 1,425 s on 16 vCPUs (AMD EPYC).", "a core hole of a slab in VASP, in PBEsol and then RPBE and then r²SCAN, 5 runs (83 atoms): 1,240 to 1,912 s each on 16 vCPUs (AMD EPYC, Intel Xeon)."]}